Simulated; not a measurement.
{"formula": "YSb2", "space_group": "Cmce", "property": "Mössbauer parameters", "of": {"nucleus": "121Sb"}, "method": {"name": "r²SCAN+rVV10", "program": "dft", "known_error": "In our tests its isomer shifts missed 16 measured ones by 0.5 mm/s on average, and its quadrupole couplings missed 83 measured ones of various elements, three of them Sb's, by 10% in the median."}, "notes": ["The parameters are for atoms at rest. Velocities are for the γ ray of 37.13 keV. The coupling is eQVzz, for the ground level's tabulated quadrupole moment Q of −543 mb (Stone, IAEA, INDC(NDS)-0833, 2021). A site's number counts its element's sites in the structure's order.", "The isomer shift is against InSb, from the density at the nucleus by a straight line that is fitted to the measured shifts of 16 sites. In our tests that line put InSb itself at +0.47 mm/s, and not at zero. How well it ranks similar crystals hasn't been tested.", "Spin–orbit coupling is left out, which can move the gradients at and beside Sb. In our tests it moved some heavy elements' by next to nothing, and Bi's in Bi₂Se₃ by over half."], "structure": {"cell": {"a": 6.139, "b": 5.996, "c": 17.972}, "sites": [["Y", "8f", 0, 0.1453, 0.1105], ["Sb", "8e", 0.25, 0.3761, 0.25], ["Sb", "8f", 0, 0.1399, 0.4367]], "relaxed_in": "r²SCAN+rVV10", "starting_structure": "a calculated one from the Open Quantum Materials Database"}, "values": {"sites": {"Sb1": {"isomer_shift_mm_per_s": -1.18, "quadrupole_coupling_mm_per_s": 15.64, "Vzz_1e21_V_per_m2": -35.7, "asymmetry": 0.01, "Vzz_axis": "along c"}, "Sb2": {"isomer_shift_mm_per_s": 0.33, "quadrupole_coupling_mm_per_s": -16.09, "Vzz_1e21_V_per_m2": 36.7, "asymmetry": 0.05, "Vzz_axis": "towards a neighbouring Sb"}}, "mean_isomer_shift_mm_per_s": -0.43}, "ground_state": {"method": "r²SCAN+rVV10", "program": "dft", "energy_above_hull_meV_per_atom": 46, "magnetic_order": "none"}, "notes_on_the_results": {"notes": ["By Löwdin's projections, Sb1's valence shell holds 1.67 s and 3.40 p electrons, of which the p orbital along the axis of Vzz holds 1.39 electrons, and the two across it 1.01 each on average; Sb2's valence shell holds 1.59 s and 3.68 p electrons, of which the p orbital along the axis of Vzz holds 0.96 electrons, and the two across it 1.36 each on average. These counts move charge from anions to cations, so they compare only between sites with like neighbours, and to about 0.03 electron. In our tests such counts followed large changes of a gradient, but not always those of about 10%. In a few test crystals an s electron was worth about −19 mm/s of shift, and a p electron +1."]}, "run_times": {"this_property": ["r²SCAN+rVV10 single point with electric field gradients, 2 runs (12 atoms): 20 s (288 k-points) and 37 s (576 k-points) on 16 vCPUs (Intel Xeon).", "r²SCAN+rVV10 single point (12 atoms, 256 k-points): 19 s on 16 vCPUs (Intel Xeon).", "Together these used 20 vCPU-minutes."]}}